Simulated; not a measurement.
{"film": "amorphous GeSe", "guest": "Ru", "method": "Plane-wave PAW DFT in our DFT code, at Γ, in fixed periodic cells with one added atom of the guest. Many starts were proposed by a learned potential, and r²SCAN found every structure here, with a cutoff of 330 eV, coarse grids and a held total spin. Energies are single points at those structures, with a free spin and the program's search for lower electronic states, in r²SCAN, r²SCAN+rVV10 and PBEsol at 570 eV, and in HSE06 and DD-PBE0 at 510 eV. (The cutoffs are smooth, and the program's warnings quote their upper ends, 10% higher.) Another method may prefer another site, spin or path than r²SCAN's. DD-PBE0 is PBE0 with 1/ε∞ of exact exchange, here 0.11. A full shell with a wide gap was tested for a magnetic state only in r²SCAN. There is no spin–orbit coupling, and no thermal or zero-point term. A cell's highest filled and lowest empty Kohn–Sham levels are given where they lie at the guest, shifted for its images, which can put them outside the gap.", "cells": "The film is modelled by 6 periodic cells, with no surface, which were chosen from 10 for a low energy and a wide gap. First a learned NEP potential quenched them from the melt at a median rate of about 0.5 K/ps under 0.3 GPa, and the learned PET-MAD-S 1.6 annealed those. r²SCAN, in an earlier build of our DFT code, then aged each by keeping whichever of over 100 local disturbances lowered it, and r²SCAN+rVV10 relaxed it to zero stress. This record uses 2 of them.", "check_against_measurements": "We found no measured energy of solution or charge level to check these against. In As₂Se₃, cells with Cu, Ag or Au are stablest at −1 at mid-gap, while tracers of all three drift as about +1 in the real glass. In HSE06, +1 lies under 0.1 eV higher (4% of the gap or less). The guest's Bader charge is nearly the same at both, so the glass holds the two further electrons. Ten ions' bonds in silica, two silicate glasses and As₂Se₃ were a mean of 3.7% from those in X-ray absorption, and mostly too long, which missed our mark of 3%. The measured ions have compensating charges nearby, which these lack, and six are in a glass of another composition.", "known_errors": "Cells scatter by a median 0.14 eV, and in 10 trials another seed's first search moved the stablest energy by a mean of 0.15 eV (each about 6% of a typical one), and at worst by 0.65 eV. In cells four times as large, 9 energies at charge +1 moved by a mean of 0.02 eV (about 1%), 16 at +2 by 0.10 eV (2%), and 10 at higher charges by 0.25 eV (5%), and at worst by 0.53 eV. About a tenth of charged sites have a potential that is centred away from the guest, and can be further off. VASP's r²SCAN, at the same structures, differed from 21 energies of solution by a mean of 0.04 eV (1.5%). A search twice as hard found a site over 0.1 eV lower for 16 of 81 charges, and ended that much higher for 3. Real films have rarer and deeper sites, and other defects, than a few small cells do, and their density may differ.", "film_alone": {"atoms_in_a_cell": {"Ge": 52, "Se": 52}, "density_g_per_cm3": 4.72, "r²SCAN_permittivity_at_Γ_as_a_median_of_three_cells": {"static": 15.19, "optical": 8.98}, "gap_at_Γ_eV": {"r²SCAN": 0.98, "r²SCAN+rVV10": 0.97, "PBEsol": 0.78, "HSE06": 1.33, "DD-PBE0": 1.3}}, "definitions": "An energy of solution is that of moving one atom from its own crystal (hcp Ru, relaxed in each semilocal method on a dense mesh), or from the vacuum, to the lowest site found in a cell. Any electrons go to or from the middle of that method's gap. A real contact sets another Fermi level, and each eV higher adds the charge × 1 eV, so a negative energy needn't mean that the metal dissolves. A charge is the whole cell's, and needn't be the guest's oxidation state. Its images are corrected by Kumagai and Oba's scheme. Charges from −1 to +4 were tried. A learned potential relaxed over 100 starts in a cell, in its voids and its bonds, and at each charge r²SCAN relaxed the lowest few and some others. In cell 1 r²SCAN also started from low sites found there for Rh. The guest replaces no atom, so a slow reaction with the film could end lower. A charge has values only if r²SCAN leaves no loose electron, hole or spin in the film in at least half of the cells, though the film's own bonds may take up or give a pair of electrons. A level under 0 or over the gap lies in a band. Two of the film's atoms count as bonded up to 0.33 Å over their covalent radii's sum, unless both are Si, Ge, B or P and they share two or more N, O or C neighbours. A bond is listed as broken or made only if their distance also changes by over 0.5 Å, and a metal's contacts with metals, Si or Ge aren't listed.", "stablest_charge_at_mid-gap": {"r²SCAN": "0", "r²SCAN+rVV10": "0", "PBEsol": "0", "HSE06": "0", "DD-PBE0": "0"}, "its_mean_energy_of_solution_eV": {"from_its_crystal": {"r²SCAN": -1.15, "r²SCAN+rVV10": -1.13, "PBEsol": -0.88}, "from_the_free_atom": {"r²SCAN": -7.42, "r²SCAN+rVV10": -7.8, "PBEsol": -8.65, "HSE06": -6.7, "DD-PBE0": -7.13}}, "references'_moments_μB": {"the_free_atom": 4.0}, "mean_charge_levels_over_the_valence_edge_eV": {"r²SCAN": {"+4/+2": -0.23, "+2/0": 0.16, "0/−1": 0.75}, "r²SCAN+rVV10": {"+4/+2": -0.23, "+2/0": 0.16, "0/−1": 0.72}, "PBEsol": {"+4/+2": -0.22, "+2/0": 0.03, "0/−1": 0.67}, "HSE06": {"+4/+2": -0.11, "+2/0": 0.33, "0/−1": 1.02}, "DD-PBE0": {"+4/+2": -0.06, "+2/0": 0.32, "0/−1": 0.96}}, "methods_agree_on": {"the_stablest_charge": true, "the_sign_from_its_crystal": true, "the_sign_from_the_free_atom": true}, "by_charge": {"−1": {"mean_from_its_crystal_eV": {"r²SCAN": -0.89, "r²SCAN+rVV10": -0.89, "PBEsol": -0.6}, "mean_from_the_free_atom_eV": {"r²SCAN": -7.17, "r²SCAN+rVV10": -7.56, "PBEsol": -8.37, "HSE06": -6.34, "DD-PBE0": -6.82}, "r²SCAN_lowest_sites": {"cell 1": {"from_its_crystal_eV": -0.43, "charge_correction_in_that_eV": 0.11, "film's_bonds_changed": {"broken": {"Ge–Se": 3, "Ge–Ge": 1}, "made": {"Ge–Se": 2}}, "neighbours_Å": "Ge 2.35, Ge 2.43, Ge 2.44, Se 2.49, Se 2.54, Se 2.58", "guest's_Bader_charge_e": -0.01, "cell's_moment_μB": 1.0, "guest's_Hirshfeld_moment_μB": 0.24, "atoms_within_3.6_Å_of_the_guest_xyz": "Ge -1.34 1.93 -0.18; Ge -1.87 -1.51 0.33; Ge 1.89 1.54 0.06; Se 0.15 0.15 2.48; Se 0.20 -0.01 -2.53; Se 1.51 -2.08 -0.19"}, "cell 2": {"from_its_crystal_eV": -1.36, "charge_correction_in_that_eV": 0.09, "film's_bonds_changed": {"broken": {"Ge–Se": 13, "Ge–Ge": 2}, "made": {"Ge–Se": 12, "Ge–Ge": 2}}, "neighbours_Å": "Ge 2.35, Ge 2.41, Ge 2.46, Ge 2.51, Se 2.52, Se 2.57", "guest's_Bader_charge_e": -0.11, "cell's_moment_μB": 1.0, "guest's_Hirshfeld_moment_μB": 0.02, "atoms_within_3.6_Å_of_the_guest_xyz": "Ge 2.33 -0.26 -0.12; Ge -0.48 0.53 -2.30; Ge -0.33 -2.37 -0.56; Ge 0.25 2.43 0.57; Se -2.36 0.38 0.78; Se 0.24 -0.52 2.50"}}}, "0": {"mean_from_its_crystal_eV": {"r²SCAN": -1.15, "r²SCAN+rVV10": -1.13, "PBEsol": -0.88}, "mean_from_the_free_atom_eV": {"r²SCAN": -7.42, "r²SCAN+rVV10": -7.8, "PBEsol": -8.65, "HSE06": -6.7, "DD-PBE0": -7.13}, "r²SCAN_lowest_sites": {"cell 1": {"from_its_crystal_eV": -0.6, "film's_bonds_changed": {"broken": {"Ge–Se": 4, "Ge–Ge": 1}, "made": {"Ge–Ge": 1, "Ge–Se": 3}}, "neighbours_Å": "Ge 2.38, Ge 2.43, Ge 2.48, Se 2.48, Se 2.53, Se 2.56", "guest's_Bader_charge_e": 0.03, "cell's_moment_μB": 0, "atoms_within_3.6_Å_of_the_guest_xyz": "Ge 2.26 0.75 0.05; Ge -0.39 2.39 -0.14; Ge -2.10 -1.28 0.37; Se -0.01 0.33 2.46; Se 0.06 -0.01 -2.53; Se 1.02 -2.35 -0.07; Ge 3.20 -1.46 0.55"}, "cell 2": {"from_its_crystal_eV": -1.7, "film's_bonds_changed": {"broken": {"Ge–Se": 14, "Ge–Ge": 2}, "made": {"Ge–Se": 13, "Ge–Ge": 2}}, "neighbours_Å": "Ge 2.35, Ge 2.41, Ge 2.48, Ge 2.50, Se 2.52, Se 2.57", "guest's_Bader_charge_e": -0.1, "cell's_moment_μB": 0, "atoms_within_3.6_Å_of_the_guest_xyz": "Ge 2.33 -0.27 -0.13; Ge -0.48 0.53 -2.30; Ge -0.35 -2.40 -0.53; Ge 0.32 2.42 0.55; Se -2.36 0.40 0.79; Se 0.24 -0.53 2.50"}}}, "+2": {"mean_from_its_crystal_eV": {"r²SCAN": -0.5, "r²SCAN+rVV10": -0.47, "PBEsol": -0.17}, "mean_from_the_free_atom_eV": {"r²SCAN": -6.77, "r²SCAN+rVV10": -7.14, "PBEsol": -7.94, "HSE06": -6.04, "DD-PBE0": -6.47}, "r²SCAN_lowest_sites": {"cell 1": {"from_its_crystal_eV": -0.02, "charge_correction_in_that_eV": 0.19, "film's_bonds_changed": {"broken": {"Ge–Se": 3}, "made": {"Ge–Se": 2}}, "neighbours_Å": "Ge 2.33, Ge 2.45, Ge 2.46, Se 2.50, Se 2.53, Se 2.53", "guest's_Bader_charge_e": 0.02, "cell's_moment_μB": 0, "atoms_within_3.6_Å_of_the_guest_xyz": "Ge -0.93 2.13 -0.22; Ge -1.99 -1.38 0.37; Ge 2.03 1.39 0.14; Se 0.06 0.16 2.50; Se 0.16 -0.04 -2.52; Se 1.27 -2.18 -0.22"}, "cell 2": {"from_its_crystal_eV": -0.97, "charge_correction_in_that_eV": 0.26, "film's_bonds_changed": {"broken": {"Ge–Se": 14, "Ge–Ge": 2}, "made": {"Ge–Se": 13, "Ge–Ge": 2}}, "neighbours_Å": "Ge 2.35, Ge 2.42, Ge 2.48, Ge 2.51, Se 2.56, Se 2.57", "guest's_Bader_charge_e": -0.09, "cell's_moment_μB": 0, "atoms_within_3.6_Å_of_the_guest_xyz": "Ge 2.30 -0.40 -0.25; Ge -0.57 0.55 -2.28; Ge 0.43 2.38 0.53; Ge -0.40 -2.41 -0.55; Se -2.39 0.38 0.85; Se 0.25 -0.55 2.50"}}}, "+4": {"mean_from_its_crystal_eV": {"r²SCAN": 0.95, "r²SCAN+rVV10": 0.97, "PBEsol": 1.04}, "mean_from_the_free_atom_eV": {"r²SCAN": -5.32, "r²SCAN+rVV10": -5.7, "PBEsol": -6.72, "HSE06": -4.48, "DD-PBE0": -5.04}, "r²SCAN_lowest_sites": {"cell 1": {"from_its_crystal_eV": 1.34, "charge_correction_in_that_eV": 0.81, "film's_bonds_changed": {"broken": {"Ge–Se": 3, "Ge–Ge": 1}, "made": {"Ge–Se": 3}}, "neighbours_Å": "Ge 2.35, Ge 2.43, Ge 2.47, Se 2.51, Se 2.53, Se 2.57", "guest's_Bader_charge_e": 0.05, "cell's_moment_μB": 0, "atoms_within_3.6_Å_of_the_guest_xyz": "Ge -1.02 2.10 -0.23; Ge -1.88 -1.51 0.31; Ge 1.91 1.56 0.10; Se 0.08 0.26 2.49; Se 0.27 -0.07 -2.52; Se 1.47 -2.10 -0.15"}, "cell 2": {"from_its_crystal_eV": 0.56, "charge_correction_in_that_eV": 0.89, "film's_bonds_changed": {"broken": {"Ge–Se": 14, "Ge–Ge": 2}, "made": {"Ge–Se": 13, "Ge–Ge": 2}}, "neighbours_Å": "Ge 2.36, Ge 2.41, Ge 2.48, Ge 2.48, Se 2.56, Se 2.57", "guest's_Bader_charge_e": -0.08, "cell's_moment_μB": 0, "atoms_within_3.6_Å_of_the_guest_xyz": "Ge 2.31 -0.38 -0.27; Ge -0.59 0.53 -2.27; Ge 0.44 2.38 0.51; Ge -0.41 -2.38 -0.56; Se -2.38 0.39 0.87; Se 0.28 -0.57 2.49"}}}}, "charges_with_no_value": {"+1": "In r²SCAN a hole lies in the film, or in a new bond between its anions, in most or all of the cells.", "+3": "In r²SCAN a hole lies in the film, or in a new bond between its anions, in most or all of the cells."}, "doubts": ["Some of these results are doubtful; see the notes after them."], "notes_on_the_results": {"doubts": ["At charge −1 in cell 2, in r²SCAN, r²SCAN+rVV10, PBEsol, HSE06 and DD-PBE0, an electron lies in the film, away from the guest.", "At charge −1 in cell 2, the program questions the state or energy in r²SCAN, r²SCAN+rVV10 and PBEsol (unconfirmed_state).", "At charge +4 in cell 2, in r²SCAN, r²SCAN+rVV10, PBEsol, HSE06 and DD-PBE0, a hole lies in the film, or in a new bond between its anions.", "At charge +4 in cell 2, the program questions the state or energy in HSE06 and DD-PBE0 (gap_may_close)."]}, "run_times": ["the guest's starting places, by geometry alone, 2 runs: 12 to 14 s each on 4 vCPUs (Intel Xeon).", "relaxations with a learned potential, and not DFT, 24 runs (105 atoms): 2 to 20 s each on one shared H100.", "relaxations at each charge, in r²SCAN at the searches' cutoff, in our DFT code, 2 runs (105 atoms): 11,351 to 14,765 s each on 16 vCPUs (Intel Xeon 6975P-C, Intel Xeon Platinum 8488C).", "relaxations at each charge, in r²SCAN at the searches' cutoff, in our DFT code, 9 runs (105 atoms): 1,001 to 25,862 s each on 4 vCPUs (AMD EPYC 9755, Intel Xeon).", "relaxations of the film with the guest taken out, in r²SCAN at the searches' cutoff, in our DFT code, 3 runs (104 atoms): 371 to 1,698 s each on 4 vCPUs (AMD EPYC 9755).", "single points in r²SCAN, with the search for lower states, in our DFT code, 3 runs (104 atoms): 192 to 1,199 s each on 8 vCPUs (AMD EPYC 9755).", "single points in r²SCAN, then r²SCAN+rVV10, then PBEsol, with the search for lower states, in our DFT code, 14 runs (104 to 105 atoms): 242 to 1,883 s each on 8 vCPUs (AMD EPYC, AMD EPYC 9755).", "single points in HSE06, then DD-PBE0, with the search for lower states, in our DFT code, 2 runs (104 atoms): 42 to 49 s each on one H200.", "single points in HSE06, then DD-PBE0, with the search for lower states, in our DFT code, 12 runs (105 atoms): 44 to 89 s each on one H100.", "the free atom in r²SCAN, in our DFT code (1 atoms): 29 s on 8 vCPUs (AMD EPYC).", "the free atom in r²SCAN+rVV10, in our DFT code (1 atoms): 34 s on 8 vCPUs (AMD EPYC).", "the free atom in PBEsol, in our DFT code (1 atoms): 9 s on 8 vCPUs (AMD EPYC).", "the free atom in HSE06, in our DFT code (1 atoms): 70 s on 8 vCPUs (AMD EPYC).", "the free atom in DD-PBE0, in our DFT code (1 atoms): 87 s on 8 vCPUs (AMD EPYC).", "the guest's own crystal, relaxed in r²SCAN, in our DFT code (2 atoms): 16 s on 8 vCPUs (AMD EPYC).", "the guest's own crystal, relaxed in r²SCAN+rVV10, in our DFT code (2 atoms): 17 s on 8 vCPUs (AMD EPYC).", "the guest's own crystal, relaxed in PBEsol, in our DFT code (2 atoms): 9 s on 8 vCPUs (AMD EPYC)."]}